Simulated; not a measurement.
{"fragment": "MoO(OH)", "formula": "MoHO2", "face": "Mo(111)", "about": "Part of a network of reactions for the thermal atomic layer deposition of Mo on itself. The slab was cut from the crystal at rev-vdW-DF2's lattice (a = 3.149 Å), and is 9.7 Å thick, with its lowest 50% of atoms held. In rev-vdW-DF2 its surface energy is 8% above that of the lowest face that was tried, (110). In rev-vdW-DF2's tests of this slab with Cl, CO and an adatom, a finer k-mesh than the energies' moved an energy of adsorption by up to 0.03 eV (1.5%), a wider cell (where the site was the same) by 0.010 eV (0.6%), and more held layers by 0.06 eV (3.7%), where the percentages are of those energies' mean size.", "method": "Plane-wave PAW DFT. rev-vdW-DF2 made the structures and vibrations, from starts that learned potentials proposed, and r²SCAN+rVV10, optB88-vdW and RPBE are single points on those structures. optB88-vdW is close kin to rev-vdW-DF2, so their agreement shows little, and RPBE has no dispersion, so it binds large fragments too weakly. A star marks what is adsorbed. Each fragment is alone in its cell on a clean face, where a film that grows is crowded and rough. Energies are electronic, with no zero-point energy unless they say so. The slab is Mo84, with its lowest 42 atoms held, in a cell of 1.20 nm² by 25 Å, with a dipole correction. Its k-mesh is 2×2 shifted for structures and 3×3 shifted for energies, which are extrapolated from a Gaussian smearing of 0.2 eV. Each energy had a search for lower electronic states. rev-vdW-DF2's also tested for a magnet, and the other methods have spin only where it found one. Free molecules and solids were relaxed in rev-vdW-DF2 too, in cells and meshes of their own, and each method has one cutoff for them and the slab. Atoms count as bonded within 1.22 times the sum of their covalent radii plus 0.1 Å, and hollows of different stacking aren't told apart. Wavenumbers are with the slab held still, so by the reduced mass the stretch of a bond to one of its atoms is too low, by up to about half where that atom is much the lighter.", "search": "The learned potential PET-MAD relaxed 112 starts, which were made by docking it at random sites. It then tried 64 changes to the lowest. Another learned potential relaxed 144 more starts. DFT relaxed 4 of the proposed structures.", "known_errors": ["Against 9 binding energies of H, O and small molecules on Ru, Rh and Ir, derived from measurements, the mean absolute error was 0.33 eV (29% of the mean size) in rev-vdW-DF2, 0.49 (43%) in r²SCAN+rVV10, 0.33 (29%) in optB88-vdW and 0.29 (25%) in RPBE. In rev-vdW-DF2, all of them were too strong. RPBE's error is mostly that of NH₃ and two alkanes, which it binds too weakly or not at all. In rev-vdW-DF2, 7 differences between them of over 0.2 eV (0.61 on average) were 25% off, and 100% had the right sign. So rev-vdW-DF2 missed our pass mark (0.2 eV and 25%, with differences under 50% off and 85% right in sign). Trends between faces are barely tested. No measured case had a halogen, a precursor or a large ligand, or was on Mo or a compound.", "In all 26 whole reactions that were checked against tabulated enthalpies (of metal halides, carbonyls and RuO₄), all four methods put the way from the gaseous precursor to the film too far uphill, by a mean 1.6 to 1.9 eV a molecule (47% to 57% of the mean size). Their spread doesn't show this error, and how it's shared among the steps is unknown.", "A random 75 early fragments were searched again, about three times as hard and from another seed. In rev-vdW-DF2 that found a state over 0.1 eV lower (3% of a mean formation energy) in 6 of them, by at most 0.8 eV. The larger ones among them had had about 50 to 65 starts on PET-MAD, where later ones have 112."], "first_starts_that_became_something_else_on_PET-MAD": {"MoO* + OH*": 2}, "formation_energy_eV": {"reaction": "Mo(solid) + 2 H2O(g) → MoO(OH)* + 1.5 H2(g)", "rev-vdW-DF2": -2.96, "r²SCAN+rVV10": -3.19, "optB88-vdW": -3.11, "RPBE": -2.24, "range": "0.95 eV, 33% of their mean size (0.23 eV without RPBE)", "signs": "agree"}, "in_rev-vdW-DF2": {"bonded": "Mo to 7 Mo; O to 1 Mo; O to 2 Mo", "bonds_to_the_slab_Å": {"Mo1–Mo(s)": [2.53, 2.61, 2.81, 2.85, 3.04, 3.07, 3.18], "O2–Mo(s)": [2.14], "O4–Mo(s)": [2.07, 2.13]}, "own_bonds_Å": {"Mo1–O2": 2.06, "O2–H3": 0.97, "Mo1–O4": 1.96}, "bader_charge_e": -1.04, "bader_charges_e": {"Mo1": 0.66, "O2": -1.17, "H3": 0.56, "O4": -1.09}, "work_function_eV": {"clean": 4.27, "with_it": 4.17}, "d_band_centre_of_the_bonded_atoms_when_clean_eV": -0.17, "largest_move_of_a_slab_atom_Å": 0.15, "wavenumbers_cm-1": "107 130 148 191 276 310 391 473 529 539 693 3632", "poses_and_their_eV_above_it_on_the_structures_mesh": [["Mo to 7 Mo; O to 1 Mo; O to 2 Mo", 0.0], ["Mo to 7 Mo; O to 1 Mo (×2)", 0.18], ["Mo to 7 Mo; O to 1 Mo; O to 2 Mo", 0.37]], "structure_Å": "Mo1 0.00 0.00 0.99; O2 1.76 -0.15 2.04; H3 2.11 0.64 2.49; O4 -1.88 -0.46 1.25; Mo(s) 0.07 -0.12 -1.53; Mo(s) 0.90 -2.56 -0.67; Mo(s) 1.77 1.85 -0.71; Mo(s) -2.57 0.38 -0.59; Mo(s) 2.60 -0.60 0.12; Mo(s) -1.65 -2.12 0.05; Mo(s) -0.70 2.34 0.08"}, "run_times": ["a search for a fragment's poses with the learned potential PET-MAD (88 atoms): 781 s on 16 vCPUs (Intel Xeon).", "relaxations with a learned potential, and not DFT (88 atoms): 9 s on one shared H100.", "rev-vdW-DF2 relaxation of a slab, 5 runs (84 to 88 atoms): 71 to 685 s each on 16 vCPUs (AMD EPYC, Intel Xeon).", "rev-vdW-DF2 single point on a slab, with a search for lower electronic states, 3 runs (84 to 88 atoms): 55 to 929 s each on 16 vCPUs (AMD EPYC, Intel Xeon).", "r²SCAN+rVV10 single point on a slab, with a search for lower electronic states, 2 runs (84 to 88 atoms): 183 to 527 s each on 16 vCPUs (AMD EPYC, Intel Xeon).", "optB88-vdW single point on a slab, with a search for lower electronic states, 2 runs (84 to 88 atoms): 81 to 94 s each on 16 vCPUs (AMD EPYC, Intel Xeon).", "RPBE single point on a slab, with a search for lower electronic states, 2 runs (84 to 88 atoms): 102 to 168 s each on 16 vCPUs (Intel Xeon).", "rev-vdW-DF2 force constants of an adsorbate by finite differences in the DFT code (88 atoms): 937 s on 16 vCPUs (Intel Xeon)."]}